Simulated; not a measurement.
{"formula": "UH4I5", "space_group": "I4", "property": "magnetic ground state among collinear orders", "method": {"name": "r²SCAN+rVV10", "program": "dft", "known_error": "On compounds of Ce, Yb and the actinides in our tests, it told rightly whether a magnet has a net moment or is an antiferromagnet in 29 of 41, and gave moments to 30 of 43 that have no magnetic order. Its competing phases and elements may have used any of our builds. Put on one zero, their energies agreed within 0.13 meV per atom in nine of ten, but about one magnetic run in fifty ended in another state."}, "notes": ["The moments are spins alone, and a site's is that within a sphere whose radius is about 0.4 of its atom's shortest bond.", "A label such as I2 counts that element's sites, in the structure's order.", "The values with spin–orbit coupling rest on a further run, with no atom moved and the spins started along c. All the others leave it out. A small change in an actinide's spin doesn't show that the coupling matters little.", "A partly filled 5f shell has several states in r²SCAN, and a calculation can end in one that is up to 0.1 eV per atom above the lowest, with another gap and another ranking of the magnetic orders.", "The moments on uranium are the spins alone, without the orbital moment, which opposes the spin and is usually as large or larger. The real moments on uranium, and their order, may be quite different, or they may vanish.", "r²SCAN puts the filled 5f levels of uranium too high and the empty ones too low, so the real gap may be much wider than r²SCAN's, as it was by 1.5 to 2 eV in our tests of three dioxides."], "caution": "Some of these results are doubtful; see the notes after them.", "structure": {"cell": {"a": 10.753, "c": 6.085}, "sites": [["U", "2a", 0, 0, 0], ["H", "8c", 0.0118, 0.4675, 0.2479], ["I", "2a", 0, 0, 0.4998], ["I", "8c", 0.1283, 0.2338, 0.9994]], "relaxed_in": "r²SCAN+rVV10", "starting_structure": "a calculated one from the Alexandria database"}, "values": {"magnetic_order": "antiferromagnetic", "kind_of_order_is_decided_in_this_method": true, "net_moment_μB_per_formula_unit": 0.0, "site_moments_μB": {"U": [1.43, -1.43], "I2": [0.08, -0.08]}, "with_spin_orbit": {"sizes_of_spin_moments_μB": {"U": 1.28}}, "without_it_on_the_same_k_points": {"sizes_of_spin_moments_μB": {"U": 1.43}}, "list_of_orders": [{"order": "the ground state's order (spins opposed in all of the U–U pairs at 6.08 Å and half at 8.19 Å)", "energy_meV_per_magnetic_atom": -3.3}, {"order": "spins opposed in none of the U–U pairs at 6.08 Å and all at 8.19 Å", "energy_meV_per_magnetic_atom": -0.9}, {"order": "spins opposed in none of the U–U pairs at 6.08 Å and half at 8.19 Å", "energy_meV_per_magnetic_atom": -0.5}, {"order": "parallel spins", "energy_meV_per_magnetic_atom": 0}]}, "ground_state": {"method": "r²SCAN+rVV10", "program": "dft", "energy_above_hull_meV_per_atom": 64}, "notes_on_the_results": {"notes": ["By their coarse meshes of k-points, the list's energies can be several meV off.", "Spins are opposed in all of the U–U pairs at 6.08 Å and in half at 8.19 Å. The spins form alternating (101) layers, 5.3 Å apart. The pairs that I bridges at over 140° are U–I–U at 6.08 Å (180°), all opposed. With its spins parallel, the net moment is 1.00 μB per formula unit, which counts the spin outside the spheres too.", "This is the lowest state found from five collinear starts. The list's distances and energies, per U, are from rougher runs with fewer k-points, on the structure relaxed from parallel spins. With the full k-points, and relaxed only where that promised a gain, this state lies 3.0 meV per U below parallel spins. Relaxing this order promised next to no gain, so its structure is the one to which the parallel start relaxed. The list leaves out the state without moments, which lies at +766."]}}